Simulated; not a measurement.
{"formula": "Eu5O4(SeO3)2I3", "space_group": "C2/m", "property": "Bader charges", "method": {"name": "r²SCAN, with Bader's analysis of the density", "program": "our DFT code", "known_error": "In our tests on over 100 crystals, our DFT code's and VASP's mean charges of an element differed by 0.01 e in the median, and by about 0.3 e at most, in perchlorates, where our DFT code's match a calculation with all the electrons."}, "notes": ["Sites are numbered by element in the order of the structure's list, and are given only where an element's atoms differ by 0.05 e or more.", "A Bader charge is not an oxidation state: in a salt it's usually smaller, and in an alloy it also counts how the atoms share the space.", "Our own script averages the atoms' charges, and gives any maximum of the density on a bond between two like atoms of a non-metal or metalloid to those atoms.", "Electrons between the atoms, as in an electride, count as an atom's unless the density has a maximum there.", "The values leave out spin–orbit coupling.", "The remaining notes are on the crystal's structure and ground state.", "r²SCAN can make the volume of a compound of divalent Eu 5% too small. It also binds trivalent Eu too weakly, by about 0.6 eV for each Eu atom beyond its usual error, in our test against measurement.", "r²SCAN can choose the wrong magnetic order in a metal."], "caution": "The crystal's structure or ground state is in some doubt; see the notes after the results.", "structure": {"cell": {"a": 12.669, "b": 5.546, "c": 11.007, "beta": 94.42}, "sites": [["Eu", "2a", 0, 0, 0], ["Eu", "4i", 0.2959, 0, 0.0952], ["Eu", "4i", 0.3841, 0, 0.7878], ["Se", "4i", 0.0758, 0, 0.7207], ["I", "2d", 0, 0.5, 0.5], ["I", "4i", 0.1986, 0, 0.3698], ["O", "4i", 0.2034, 0, 0.7728], ["O", "8j", 0.0379, 0.2364, 0.8108], ["O", "8j", 0.1475, 0.2509, 0.0533]], "relaxed_in": "r²SCAN", "starting_structure": "a guess, made by putting other elements into another crystal's structure, and relaxing or resizing it with learned potentials"}, "values": {"mean_charges_e": {"Eu": 2.04, "Se": 2.07, "I": -0.57, "O": -1.26}, "charges_of_unlike_sites_e": {"Eu1": 2.09, "Eu2": 2.04, "Eu3": 2.01, "I1": -0.49, "I2": -0.61, "O1": -1.22, "O2": -1.23, "O3": -1.31}, "mean_basin_volumes_Å3": {"Eu": 16.1, "Se": 15.9, "I": 44.9, "O": 13.8}}, "ground_state": {"method": "r²SCAN", "program": "our DFT code", "energy_above_hull_meV_per_atom": 0, "magnetic_order": "ferromagnetic", "kind_of_order_is_decided_in_this_method": false}, "notes_on_the_results": {"notes": ["The remaining notes are on the crystal's structure and ground state.", "Its Eu has a moment of about 6 μB, which marks it as trivalent, or nearly so. The real trivalent ion has no moment in its ground state, since its orbital moment, which is left out here, cancels its spin. r²SCAN also puts its one empty majority-spin 4f level at or just above the Fermi level, which closes any real gap or makes it far too narrow.", "The magnetic order is undecided, since the lowest states are too close to rank with confidence.", "r²SCAN puts europium's filled 4f states too high, which often closes a gap, and then makes its magnetic order unreliable. In that functional the crystal's electrons nearly fill whole bands, so the real one may well be a semiconductor.", "Spin–orbit coupling takes the ground state's density of states at the Fermi level from 0.55 to 0.74 per eV per atom. So large a change may come from a sharp peak, and is then unreliable."]}, "run_times": {"this_property": ["Our DFT code, r²SCAN single point with Bader charges (20 atoms, 384 k-points, spin-polarised): 9.5 min on 16 vCPUs (Intel Xeon)."]}}